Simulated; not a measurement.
{"formula": "CoFeCrO4", "space_group": "P4_122", "property": "effective masses", "method": {"name": "r²SCAN+U without spin–orbit coupling or phonons, as the bare bands' conductivity masses, averaged over each edge's carriers at 300 K", "program": "The DFT code and BoltzTraP2 26.3.1"}, "notes": ["A carrier's mass is the harmonic mean over directions.", "The distance to the next band is the least at one k-point, among the states within 0.1 eV of the edge.", "The masses are averaged over magnetic domains.", "A density-of-states mass is that of one band with both spins which would hold as many carriers.", "The moments are held in their order, which a real crystal may have lost at 300 K. Another order, even of nearly the same energy, can halve or double a heavy mass.", "These masses can depend strongly on the U, and with the same U two codes differed by a quarter in one of our tests. Real carriers in such a crystal may hop as small polarons, which are left out.", "The remaining notes are on the crystal's structure and ground state.", "A non-collinear magnetic order, of which none was calculated, may be lower.", "In our tests on oxides, the gap in r²SCAN with a U missed measured ones by 0.5 eV on average, and was about as often too wide as too narrow.", "r²SCAN+U can choose the wrong magnetic order, or give one to a crystal that really has none."], "caution": "Some of these results are doubtful; see the notes after them.", "structure": {"cell": {"a": 5.943, "c": 8.392}, "sites": [["Co", "4c", 0.2512, 0.2512, 0.375], ["Fe", "4a", 0, 0.2516, 0], ["Cr", "4b", 0.5, 0.2514, 0], ["O", "8d", 0.0224, 0.2533, 0.7585], ["O", "8d", 0.2533, 0.4787, 0.9874]], "relaxed_in": "r²SCAN+U (U = 2.3 eV on Co, 2.5 eV on Fe and 1 eV on Cr)", "starting_structure": "a calculated one from the Open Quantum Materials Database"}, "values": {"electron_mass_mₑ": 7.5, "electron_masses_by_direction_mₑ": {"in the ab plane": 7.3, "along c": 7.9}, "electron_density_of_states_mass_mₑ": 3.7, "effective_density_of_conduction_states_at_300_K_per_cm3": 1.8e+20, "conduction_bottom_at": "Γ", "distance_to_the_next_conduction_band_of_its_spin_eV": 0.01, "distance_to_the_conduction_bottom_of_the_other_spin_eV": 1.11, "hole_mass_mₑ": 6.6, "hole_masses_by_direction_mₑ": {"in the ab plane": 5.0, "along c": 18}, "hole_density_of_states_mass_mₑ": 4.3, "effective_density_of_valence_states_at_300_K_per_cm3": 2.2e+20, "valence_top_at": "Z", "distance_to_the_next_valence_band_of_its_spin_eV": 0.01, "distance_to_the_valence_top_of_the_other_spin_eV": 0.21}, "ground_state": {"method": "r²SCAN+U", "program": "dft", "energy_above_hull_meV_per_atom": 8, "magnetic_order": "ferrimagnetic"}, "notes_on_the_results": {"notes": ["The remaining notes are on the crystal's structure and ground state.", "In rougher runs, whose k-points may differ, another magnetic order lies only 0.6 meV per Co or Fe or Cr atom above the one that is given, and has a gap in r²SCAN+U that is about 0.3 eV narrower.", "In its magnetic order, a distortion shifts atoms by up to 0.01 Å, which is averaged out in the structure that is given."], "on_the_method": {"known_error": "We have no test on magnets or on bands as narrow as its electrons' and holes', whose masses depend strongly on the functional and the U, and whose real carriers often hop as small polarons."}}, "run_times": {"this_property": ["r²SCAN+U single point with band energies, 4 runs (28 atoms, 150 k-points, spin-polarised): from 1.8 min (bands at 57 k-points) to 3.2 min (bands at 320 k-points) on 16 vCPUs, summing to 10 min.", "BoltzTraP2, band interpolation and Boltzmann transport (28 atoms, 17 bands, 310 irreducible k-points): 8 s on 4 vCPUs (AMD EPYC).", "Together these used 2.7 vCPU-hours."]}}